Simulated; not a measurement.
{"formula": "Sr6Cu(CN2)2N3", "space_group": "P2_1/c", "property": "refractive index and optical absorption", "method": {"name": "r²SCAN by independent particles, moved to HSE06's gap, without excitons, local fields, phonons or spin–orbit coupling", "program": "dft", "known_error": "In our tests on 54 crystals with direct gaps over 1.2 eV, it missed the refractive index measured below the gap by 3% on average, while Abbe numbers were about a quarter too high, and absorption near the edge was often only half the measured."}, "notes": ["Local fields, which are strong in a molecule or a molecular ion, would lower the index most along its bonds, and can halve the birefringence.", "The onsets share the error of HSE06's gap. In our tests on 80 compounds of Cu or Ag, HSE06 missed the measured gap by 0.35 eV on average, and was usually too narrow.", "Coordinates of k are in the reciprocal axes of the conventional cell.", "The remaining notes are on the crystal's structure and ground state.", "The gap in r²SCAN is typically 20 to 30% too narrow, by our tests."], "structure": {"cell": {"a": 3.847, "b": 9.885, "c": 14.662, "beta": 92.04}, "sites": [["Sr", "4e", 0.0075, 0.0723, 0.6092], ["Sr", "4e", 0.467, 0.2458, 0.4446], ["Sr", "4e", 0.4683, 0.1022, 0.1666], ["Cu", "2a", 0, 0, 0], ["C", "4e", 0.1703, 0.7282, 0.7165], ["N", "2d", 0.5, 0, 0.5], ["N", "4e", 0.0142, 0.6683, 0.1924], ["N", "4e", 0.021, 0.6706, 0.4445], ["N", "4e", 0.3554, 0.6327, 0.7416]], "relaxed_in": "r²SCAN", "starting_structure": "a calculated one from the Open Quantum Materials Database"}, "values": {"refractive_index_at_long_wavelengths": 2.17, "electronic_permittivity": 4.71, "refractive_index_at_589_nm": 2.34, "refractive_index_at_589_nm_by_polarisation": {"at 39° from c": 2.15, "at 41° from a": 2.28, "along b": 2.56}, "birefringence_at_long_wavelengths": 0.276, "birefringence_at_589_nm": 0.412, "abbe_number": null, "onset_of_direct_absorption_at_1_per_μm_eV": 2.43, "onset_above_band_gap_eV": 0.12, "onset_of_direct_absorption_at_10_per_μm_eV": 3.17, "direct_absorption_at_589_nm_per_μm": 0, "efficiency_of_an_ideal_solar_cell_0.5_μm_thick_by_direct_absorption_percent": 13.1}, "ground_state": {"method": "r²SCAN", "program": "dft", "energy_above_hull_meV_per_atom": 0, "magnetic_order": "none"}, "notes_on_the_results": {"notes": ["Every transition is moved up by 0.82 eV, which makes the least direct gap 2.32 eV, as in HSE06. That is also its band gap.", "The transition across r²SCAN's least direct gap, at the zone-boundary point k = (0.5, 0, 0), is weak: its Kane energy 2|p|²/m is 0.02 eV, as a mean over polarisations. That is summed over the 2 transitions within about 0.03 eV of the lowest. The first transition at that point whose mean Kane energy is 1 eV or more lies 1.58 eV higher.", "Some polarisation reaches 1 per μm at 2.41 eV, and at 2.92 eV all of them do, a spread of 0.51 eV. The first polarisation lies along b and the last at 4° from a, 90° apart.", "Up to 9 eV, the mean ε₂, smoothed, has peaks of 3.9 at 4.5 eV, 4.3 at 5.1 eV and 4.5 at 6.5 eV.", "The mean index rises by 0.2239 from 656 to 486 nm, for an Abbe number of 6.0, which doesn't count, since the crystal absorbs at or near those wavelengths.", "Sunlight (AM1.5G) offers 8.7 mA/cm² above the band gap of 2.32 eV, of which a film 500 nm thick on a mirror, with no reflection at its front, absorbs 7.1. With only the radiative loss of a perfect absorber with that gap, a film's efficiency would be 13.1%."]}, "run_times": {"this_property": ["HSE06 single point with band energies (32 atoms, 32 k-points, bands at 4 k-points): 66 s on 32 vCPUs (AMD EPYC).", "r²SCAN single point with independent-particle optics, 2 runs (32 atoms, 32 k-points): 23 s (1 k-point for the optics, 103 empty bands) and 21 min (171 empty bands) on 16 vCPUs (AMD EPYC).", "Together these used 6.2 vCPU-hours."]}}